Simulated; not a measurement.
{"formula": "Ca2Au2Zn", "space_group": "Immm", "property": "electric field gradients and quadrupole couplings", "method": {"name": "r²SCAN", "program": "dft", "known_error": "These runs use's own PAW data, which differ from the ground state's."}, "notes": ["The gradients are for atoms at rest. Vzz is the tensor's principal value of largest size. A coupling is the size of eQVzz/h, for the isotope's tabulated quadrupole moment Q (Stone, IAEA, INDC(NDS)-0833, 2021).", "Spin–orbit coupling is left out, which can move the gradients at and beside Au. In our tests it moved some heavy elements' by next to nothing, and Bi's in Bi₂Se₃ by over half."], "caution": "Some of these results are doubtful; see the notes after them.", "structure": {"cell": {"a": 4.161, "b": 6.292, "c": 8.752}, "sites": [["Ca", "4i", 0, 0, 0.2969], ["Au", "4g", 0, 0.2675, 0], ["Zn", "2b", 0, 0.5, 0.5]], "relaxed_in": "r²SCAN", "starting_structure": "a calculated one from the Alexandria database"}, "values": {"sites": {"Ca": {"Vzz_1e21_V_per_m2": -1.11, "asymmetry": 0.47, "isotope": "43Ca", "quadrupole_coupling_size_MHz": 1.1, "highest_NQR_line_MHz": 0.229}, "Au": {"Vzz_1e21_V_per_m2": 24.6, "asymmetry": 0.37, "Vzz_axis": "along c", "isotope": "197Au", "quadrupole_coupling_size_MHz": 326, "highest_NQR_line_MHz": 167}, "Zn": {"Vzz_1e21_V_per_m2": 6.7, "asymmetry": 0.09, "isotope": "67Zn", "quadrupole_coupling_size_MHz": 19.8, "highest_NQR_line_MHz": 5.92}}}, "ground_state": {"method": "r²SCAN", "program": "dft", "energy_above_hull_meV_per_atom": 47, "magnetic_order": "none"}, "notes_on_the_results": {"notes": ["By Löwdin's projections in the DFT code, Au's d orbitals hold 9.72 electrons, and dxy + dx²−y² − (dxz + dyz)/2 − dz² is +0.01, with z along the axis of Vzz. These counts move charge from anions to cations, so they compare only between sites with like neighbours, and to about 0.03 electron. A positive imbalance makes Vzz more positive, but uneven p orbitals, which aren't counted, often outweigh it.", "The gradient at Au is less sure than the known error says. Those of linear gold(I) were 11 to 38% too small, and those of square-planar gold(III) up to 1.9 mm/s off, most of all where the measured one is near zero.", "At Ca and Zn, a coarser mesh of k-points may change the gradient by up to a quarter, or by 0.04 × 10²¹ V/m² where it is small."]}, "run_times": {"this_property": ["r²SCAN single point with electric field gradients (5 atoms, 3,600 k-points): 65 s on 4 vCPUs (Intel Xeon).", "r²SCAN single point with electric field gradients on a coarser k-mesh as a check (5 atoms, 1,728 k-points): 31 s on 4 vCPUs (Intel Xeon).", "r²SCAN single point (5 atoms, 768 k-points): 22 s on 4 vCPUs (Intel Xeon).", "Together these used 7.9 vCPU-minutes."]}}